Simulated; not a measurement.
{"formula": "ScRu3Ga2", "space_group": "Cmmm", "property": "magnetic ground state among collinear orders", "method": {"name": "r²SCAN", "program": "dft", "known_error": "On metals with no moment on V to Ni or in an f shell in our tests, it told rightly whether a magnet has a net moment or is an antiferromagnet in 4 of 7, gave moments to 7 of 18 that have no magnetic order, and made weak magnets' moments several times too large. Its competing phases and elements may have used any of our builds. Put on one zero, their energies agreed within 0.13 meV per atom in nine of ten, but about one magnetic run in fifty ended in another state."}, "notes": ["The moments are spins alone, and a site's is that within a sphere whose radius is about 0.4 of its atom's shortest bond.", "A label such as Ru1 counts that element's sites, in the structure's order."], "caution": "Some of these results are doubtful; see the notes after them.", "values": {"magnetic_order": "ferromagnetic", "kind_of_order_is_decided_in_this_method": false, "net_moment_μB_per_formula_unit": 0.74, "magnetisation_T": 0.1, "site_moments_μB": {"Ru1": 0.07, "Ru2": 0.34}, "spin_polarisation_at_fermi_level_percent": -38, "list_of_orders": [{"order": "parallel spins", "energy_meV_per_magnetic_atom": 0}, {"order": "spins opposed in all of the Ru2–Ru2 pairs at 4.68 Å", "energy_meV_per_magnetic_atom": 3.4}, {"order": "no moments", "energy_meV_per_magnetic_atom": 7.1}]}, "structure": {"cell": {"a": 4.29, "b": 12.914, "c": 3.126}, "sites": [["Sc", "2a", 0, 0, 0], ["Ru", "2c", 0.5, 0, 0.5], ["Ru", "4j", 0, 0.1814, 0.5], ["Ga", "4i", 0, 0.3418, 0]], "relaxed_in": "r²SCAN", "starting_structure": "a calculated one from the Alexandria database"}, "ground_state": {"method": "r²SCAN", "program": "dft", "energy_above_hull_meV_per_atom": 7}, "notes_on_the_results": {"notes": ["By their coarse meshes of k-points, the list's energies can be several meV off.", "The polarisation is averaged over about 0.1 eV, and is negative since it favours the minority spin.", "The crystal lies 7 meV per atom above another structure of this formula, one built by analogy with a form of HfRu₃Ga₂, in space group P-3m1.", "The magnetic order is undecided, since the lowest states are too close to rank with confidence. One of them has opposed spins and no net moment, and the values are for another. DFT often gives a metal weak moments that the real one lacks, so this one's may not be real.", "This is the lowest state found from 13 collinear starts. The list's distances and energies, per magnetic atom, are from rougher runs with fewer k-points, on the structure relaxed from parallel spins. With the two compared states relaxed and with the full k-points, the best other state lies 1.3 meV per magnetic atom higher. The atoms that count as magnetic here are 2/3 of the Ru.", "The ground state leaves out spin–orbit coupling, which is strong on Ru, and can change or remove the moments, and with them the order and any gap."]}}